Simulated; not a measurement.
{"series": "direct exchange between the top two layers, as the crystal changes (dopant: In; face: (001)-2×1; cover: none)", "what_changes": "the crystal", "about": "These values are gathered from the members' own records, and the series may have further members that aren't given here. A pair of members is compared in the methods that have both. The methods disagree on it if two put it in opposite orders, each by more than any stated margin, and it's otherwise too close to tell if one is within that margin. Signs are counted likewise. A percentage is null where the mean size is within the margin. Agreement between methods doesn't show that they're right.", "quantities": [{"quantity": "the barrier from the lowest earlier minimum on the surface to the saddle, in eV", "methods_and_checks": ["Plane-wave PAW DFT on slabs in the DFT code, with no zero-point terms. A learned potential proposed the structures, r²SCAN+rVV10 converged them, and any other method is a single point on those. This sort of step hasn't been checked against measurements. Where 17 of our saddles' energies from the gas were set against experiments, mostly for small molecules on silicon and metals, r²SCAN+rVV10 was off by 0.38 eV on average (70% of their mean size), and too low in 16. On the same structures the error was 0.30 eV (55%) in rev-vdW-DF2, 0.28 eV (51%) in RPBE. RPBE has no dispersion term, so can put a state that dispersion binds, as it does a large adsorbed molecule, far too high. The methods' agreement is therefore also counted without it."], "members": [{"member": "Ge", "r²SCAN+rVV10": 0.86, "HSE06-D3(BJ)": 0.97, "rev-vdW-DF2": 0.48, "RPBE": 0.39}, {"member": "Si", "note": "Its own record lists a doubt.", "r²SCAN+rVV10": 1.06, "HSE06-D3(BJ)": 1.15, "rev-vdW-DF2": 0.79, "RPBE": 0.71}], "agreement": {"margin": 0.03, "all methods but RPBE": {"on_each_member's_sign": {"agree": 2, "disagree": 0}, "on_each_pair's_order": {"agree": 1, "disagree": 0}}, "all methods": {"on_each_member's_sign": {"agree": 2, "disagree": 0}, "on_each_pair's_order": {"agree": 1, "disagree": 0}}, "HSE06-D3(BJ) against r²SCAN+rVV10": {"on_each_member's_sign": {"agree": 2, "disagree": 0}, "on_each_pair's_order": {"agree": 1, "disagree": 0}, "mean_difference": 0.1, "mean_absolute_difference_as_percent_of_the_mean_size": 10.4, "mean_absolute_difference_in_changes_between_members_as_percent_of_their_mean_size": 10.0}, "rev-vdW-DF2 against r²SCAN+rVV10": {"on_each_member's_sign": {"agree": 2, "disagree": 0}, "on_each_pair's_order": {"agree": 1, "disagree": 0}, "mean_difference": -0.325, "mean_absolute_difference_as_percent_of_the_mean_size": 33.9, "mean_absolute_difference_in_changes_between_members_as_percent_of_their_mean_size": 55.0}, "RPBE against r²SCAN+rVV10": {"on_each_member's_sign": {"agree": 2, "disagree": 0}, "on_each_pair's_order": {"agree": 1, "disagree": 0}, "mean_difference": -0.41, "mean_absolute_difference_as_percent_of_the_mean_size": 42.7, "mean_absolute_difference_in_changes_between_members_as_percent_of_their_mean_size": 60.0}}}, {"quantity": "the largest rise on the whole way from the reactants to the products, any desorption included, in eV", "methods_and_checks": ["Plane-wave PAW DFT on slabs in the DFT code, with no zero-point terms. A learned potential proposed the structures, r²SCAN+rVV10 converged them, and any other method is a single point on those. This sort of step hasn't been checked against measurements. Where 17 of our saddles' energies from the gas were set against experiments, mostly for small molecules on silicon and metals, r²SCAN+rVV10 was off by 0.38 eV on average (70% of their mean size), and too low in 16. On the same structures the error was 0.30 eV (55%) in rev-vdW-DF2, 0.28 eV (51%) in RPBE. RPBE has no dispersion term, so can put a state that dispersion binds, as it does a large adsorbed molecule, far too high. The methods' agreement is therefore also counted without it."], "members": [{"member": "Ge", "r²SCAN+rVV10": 0.86, "HSE06-D3(BJ)": 0.97, "rev-vdW-DF2": 0.52, "RPBE": 0.46}, {"member": "Si", "note": "Its own record lists a doubt.", "r²SCAN+rVV10": 1.06, "HSE06-D3(BJ)": 1.15, "rev-vdW-DF2": 0.79, "RPBE": 0.71}], "agreement": {"margin": 0.03, "all methods but RPBE": {"on_each_member's_sign": {"agree": 2, "disagree": 0}, "on_each_pair's_order": {"agree": 1, "disagree": 0}}, "all methods": {"on_each_member's_sign": {"agree": 2, "disagree": 0}, "on_each_pair's_order": {"agree": 1, "disagree": 0}}, "HSE06-D3(BJ) against r²SCAN+rVV10": {"on_each_member's_sign": {"agree": 2, "disagree": 0}, "on_each_pair's_order": {"agree": 1, "disagree": 0}, "mean_difference": 0.1, "mean_absolute_difference_as_percent_of_the_mean_size": 10.4, "mean_absolute_difference_in_changes_between_members_as_percent_of_their_mean_size": 10.0}, "rev-vdW-DF2 against r²SCAN+rVV10": {"on_each_member's_sign": {"agree": 2, "disagree": 0}, "on_each_pair's_order": {"agree": 1, "disagree": 0}, "mean_difference": -0.305, "mean_absolute_difference_as_percent_of_the_mean_size": 31.8, "mean_absolute_difference_in_changes_between_members_as_percent_of_their_mean_size": 35.0}, "RPBE against r²SCAN+rVV10": {"on_each_member's_sign": {"agree": 2, "disagree": 0}, "on_each_pair's_order": {"agree": 1, "disagree": 0}, "mean_difference": -0.375, "mean_absolute_difference_as_percent_of_the_mean_size": 39.1, "mean_absolute_difference_in_changes_between_members_as_percent_of_their_mean_size": 25.0}}}, {"quantity": "the reaction energy, in eV", "methods_and_checks": ["Plane-wave PAW DFT on slabs in the DFT code, with no zero-point terms. A learned potential proposed the structures, r²SCAN+rVV10 converged them, and any other method is a single point on those. This sort of step hasn't been checked against measurements. Where 17 of our saddles' energies from the gas were set against experiments, mostly for small molecules on silicon and metals, r²SCAN+rVV10 was off by 0.38 eV on average (70% of their mean size), and too low in 16. On the same structures the error was 0.30 eV (55%) in rev-vdW-DF2, 0.28 eV (51%) in RPBE. RPBE has no dispersion term, so can put a state that dispersion binds, as it does a large adsorbed molecule, far too high. The methods' agreement is therefore also counted without it."], "members": [{"member": "Ge", "r²SCAN+rVV10": -0.58, "HSE06-D3(BJ)": -0.58, "rev-vdW-DF2": -0.51, "RPBE": -0.54}, {"member": "Si", "note": "Its own record lists a doubt.", "HSE06-D3(BJ)": -0.69, "rev-vdW-DF2": -0.65, "RPBE": -0.66}]}]}